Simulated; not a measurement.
{"material": "ZrSi₂ on Ga₂AsP(110)", "family": "semiconductors under one contact", "design": {"semiconductor": "Ga2AsP", "face": "(110)", "contact": "ZrSi2"}, "name": "ZrSi₂ on Ga₂AsP(110)", "semiconductor": "Ga2AsP", "semiconductor_face": "(110)", "contact": "ZrSi2", "contact_structure": "C49", "contact_space_group": "Cmcm", "spin": "none, so any magnetic order is left out", "terminating_element": null, "segregated_element": null, "method": "Periodic cells of alternating semiconductor and contact, each with two interfaces and its own orientation of the contact, which takes the strain. The learned potential PET-MAD chose each cell's endings and arrangement. Our DFT code then relaxed all but the semiconductor's middle in r²SCAN (PAW, 480 eV). A barrier joins r²SCAN's Fermi level to the bulk's HSE06 band edges through the electrostatic potential in that middle, with spin–orbit coupling in the valence edge. It and the interface energy are means of the cell's two interfaces. The interface energy is against the bulk semiconductor and the strained contact, whose strain energy is the learned potential's, at the chemical potentials given, which are in the middle of any range that is left free, and against the pure element for any added atoms. That with no reservoir has each cell at the potentials that favour it least, of those that the two crystals allow with the difference between the two mixed elements held as given. A relaxation has settled once its forces are under 0.12 eV/Å and the next step promises under 0.03 eV, or once they are under 0.35 eV/Å and two steps have gained under 0.03 eV.", "check_against_measurements": {"summary": "The calculated electron barriers were compared with 84 published values, for cleanly laid metals and a few silicides on 16 semiconductors, and their difference between two semiconductors under one contact was 0.42 eV off (root mean square), or 0.38 eV without two partly finished cases. Diamond, SiC, GaN and ZnO were then set aside, as their barriers had been 0.6 to 1.2 eV off in separate checks of changing the contact, and on the other eleven it was 0.30 eV off, against 0.58 eV for predicting none, with barriers that were 0.16 eV too low on average, and nearly 0.4 eV on ZnS, ZnTe and CdTe. The difference between two contacts on one III–V crystal was worse than predicting none, and so was that between two nitrides or other such compounds on Si or Ge. On Ge, counting a later comparison, six of the seven contacts that were calculated under 0.35 eV measure 0.49 to 0.60. The ordered alloys, InAs, GaSb, AlSb, AlP, BP, BAs, BeTe, CdSe, the polar faces of CdS, compound contacts on any of these but Si and Ge, hole barriers, interface energies and the effect of changing the face are unchecked.", "properties": {"electron barrier": {"bar": "missed, with an error in a change of 0.42 eV, against a bar of 0.40 and 1.50 for predicting no change, once two partly finished cases are counted", "least_change_taken_as_resolved": "0.45 eV"}}, "failed": {"a barrier's change between two contacts on one III–V crystal": "an error in a change of 0.22 eV, against a bar of 0.40 and 0.17 for predicting no change", "a barrier's change between two nitrides or other such compounds on Si or Ge": "an error in a change of 0.36 eV, against a bar of 0.40 and 0.26 for predicting no change"}}, "notes": ["arsenic's chemical potential is against its layers as r²SCAN relaxed them, which lie much further apart than in grey arsenic", "every interface is clean and at 0 K; the search lets the outer 3 to 4 Å of each crystal mix, which for a reactive metal can take up most or all of the contact, as that may be only 11 Å thick", "the search is short and can miss the lowest arrangement, and the barriers have no image lowering or band bending", "the k-mesh is shifted to leave out the zone's centre, so states at a band's very edge aren't sampled; a negative barrier means that the Fermi level lies in the band, and its size is rough", "VASP supplied the band edges' small steps from the k-mesh to the true extrema, and the spin–orbit shift", "the two mixed elements' chemical potentials differ as the energies of formation of GaAs and GaP do, or as nearly as the contact allows", "Ga₂AsP is an ordered crystal, which stands for the alloy with equal parts"], "caution": "Some of these results are doubtful; see the notes after them.", "electron_barrier_eV": 1.05, "hole_barrier_eV": 0.75, "hse06_band_gap_eV": 1.81, "interface_energy_J_per_m2": 0.64, "interface_energy_with_no_reservoir_J_per_m2": 1.39, "values_are": "means over the cells", "cells_without_a_result": 0, "barrier_standard_error_eV": 0.07, "barrier_standard_error_is": "from the 0.14 eV by which such a contact's cells usually scatter", "chemical_potentials_against_the_elements_eV": {"Ga": -0.44, "As": -0.44, "P": -0.59, "Zr": -0.99, "Si": -0.5}, "cells": [{"contact_face": "(010)", "contact_strains_percent": [6.6, 1.1], "area_angstrom2": 87.4, "formula": "As30Ga52P26Si60Zr36", "electron_barrier_eV": 1.13, "hole_barrier_eV": 0.68, "interface_energy_J_per_m2": 0.46, "k_mesh": [4, 2, 1], "largest_force_eV_per_angstrom": 0.049, "relaxation_settled": true, "thickest_mixed_layer_angstrom": 0.0, "contact_atoms": 96, "contact_atoms_over_3.6_angstrom_from_the_semiconductors": 72, "structure_from_the_learned_potential": {"lattice_angstrom": [[7.861, 0.0, 0.0], [0.0, 11.122, 0.0], [-3.932, -5.572, 46.054]], "species": ["Zr", "Zr", "Zr", "Zr", "Zr", "Zr", "Si", "Si", "Si", "Si", "Si", "Si", "Si", "Si", "Si", "Si", "Si", "Si", "Zr", "Zr", "Zr", "Zr", "Zr", "Zr", "P", "As", "Ga", "Ga", "As", "As", "As", "As", "Ga", "Ga", "P", "P", "Ga", "Ga", "P", "P", "Ga", "Ga", "Ga", "Ga", "Ga", "Ga", "As", "As", "As", "As", "Ga", "P", "Ga", "P", "Ga", "P", "Ga", "P", "As", "Ga", "As", "Ga", "As", "Ga", "As", "Ga", "Ga", "P", "Ga", "P", "Ga", "P", "Ga", "P", "As", "Ga", "As", "Ga", "As", "Ga", "As", "Ga", "Ga", "P", "Ga", "P", "Ga", "P", "Ga", "P", "As", "Ga", "As", "Ga", "As", "Ga", "As", "Ga", "Ga", "P", "Ga", "P", "Ga", "P", "Ga", "P", "As", "As", "As", "As", "Ga", "Ga", "Ga", "Ga", "Ga", "Ga", "P", "P", "Ga", "Ga", "P", "P", "Ga", "Ga", "As", "As", "As", "As", "Ga", "Ga", "As", "P", "Zr", "Zr", "Zr", "Zr", "Zr", "Zr", "Si", "Si", "Si", "Si", "Si", "Si", "Si", "Si", "Si", "Si", "Si", "Si", "Zr", "Zr", "Zr", "Zr", "Zr", "Zr", "Si", "Si", "Si", "Si", "Si", "Si", "Si", "Si", "Si", "Si", "Si", "Si", "Zr", "Zr", "Zr", "Zr", "Zr", "Zr", "Si", "Si", "Si", "Si", "Si", "Si", "Si", "Si", "Si", "Si", "Si", "Si", "Zr", "Zr", "Zr", "Zr", "Zr", "Zr", "Si", "Si", "Si", "Si", "Si", "Si", "Si", "Si", "Si", "Si", "Si", "Si"], "cartesian_positions_angstrom": [[0.01, 1.459, -17.364], [3.942, 1.458, -17.364], [3.94, 8.807, -17.274], [0.012, 8.807, -17.274], [0.012, 5.208, -17.27], [3.938, 5.207, -17.27], [5.906, 3.404, -16.616], [5.907, 10.628, -16.612], [1.976, 10.63, -16.61], [1.976, 3.4, -16.614], [5.906, 7.003, -16.395], [1.975, 7.005, -16.388], [5.905, 1.473, -15.367], [1.976, 1.467, -15.359], [5.909, 8.856, -14.887], [1.978, 8.866, -14.887], [5.907, 5.135, -14.885], [1.977, 5.132, -14.884], [3.96, 10.768, -14.395], [7.854, 10.769, -14.395], [7.865, 3.23, -14.378], [3.944, 3.23, -14.378], [0.014, 6.99, -14.072], [3.943, 6.99, -14.072], [5.912, 1.266, -13.186], [1.98, 1.225, -13.074], [1.975, 7.961, -11.951], [5.906, 7.959, -11.95], [3.943, 9.521, -11.97], [0.008, 9.522, -11.97], [7.859, 4.61, -11.967], [3.954, 4.609, -11.967], [5.907, 3.09, -11.61], [1.976, 3.171, -11.535], [5.903, 1.411, -9.883], [1.972, 1.422, -9.856], [0.007, 11.114, -9.969], [3.938, 11.115, -9.97], [1.972, 6.971, -9.764], [5.902, 6.978, -9.76], [7.863, 5.688, -9.705], [3.942, 5.688, -9.706], [5.9, 2.679, -7.844], [1.97, 2.68, -7.822], [1.971, 8.336, -7.846], [5.901, 8.341, -7.842], [0.007, 9.777, -7.908], [3.934, 9.778, -7.909], [3.935, 4.114, -7.861], [7.865, 4.114, -7.861], [7.862, 0.039, -5.9], [5.898, 6.959, -5.902], [7.861, 5.603, -5.902], [5.897, 1.373, -5.879], [3.934, 0.039, -5.9], [1.967, 6.956, -5.903], [3.934, 5.603, -5.902], [1.967, 1.369, -5.867], [7.861, 9.732, -3.931], [5.896, 8.293, -3.931], [7.861, 4.171, -3.931], [5.896, 2.732, -3.931], [3.93, 9.732, -3.931], [1.965, 8.293, -3.931], [3.93, 4.171, -3.931], [1.965, 2.732, -3.931], [7.861, 0.049, -1.965], [5.896, 6.951, -1.965], [7.861, 5.61, -1.965], [5.896, 1.39, -1.965], [3.93, 0.049, -1.965], [1.965, 6.951, -1.965], [3.93, 5.61, -1.965], [1.965, 1.39, -1.965], [7.861, 9.732, 0.0], [5.896, 8.293, 0.0], [7.861, 4.171, 0.0], [5.896, 2.732, 0.0], [3.93, 9.732, 0.0], [1.965, 8.293, 0.0], [3.93, 4.171, 0.0], [1.965, 2.732, 0.0], [7.861, 0.049, 1.965], [5.896, 6.951, 1.965], [7.861, 5.61, 1.965], [5.896, 1.39, 1.965], [3.93, 0.049, 1.965], [1.965, 6.951, 1.965], [3.93, 5.61, 1.965], [1.965, 1.39, 1.965], [7.861, 9.732, 3.931], [5.896, 8.293, 3.931], [7.861, 4.171, 3.931], [5.896, 2.732, 3.931], [3.93, 9.732, 3.931], [1.965, 8.293, 3.931], [3.93, 4.171, 3.931], [1.965, 2.732, 3.931], [7.858, 0.035, 5.902], [5.892, 6.952, 5.9], [7.859, 5.598, 5.904], [5.892, 1.366, 5.865], [3.926, 0.035, 5.902], [1.962, 6.954, 5.899], [3.925, 5.598, 5.904], [1.962, 1.369, 5.876], [3.925, 4.106, 7.86], [-0.004, 4.106, 7.86], [7.854, 9.77, 7.908], [3.926, 9.77, 7.908], [1.96, 8.334, 7.84], [5.89, 8.329, 7.844], [5.892, 2.672, 7.822], [1.961, 2.67, 7.844], [3.918, 5.678, 9.704], [-0.003, 5.678, 9.704], [1.958, 6.968, 9.758], [5.888, 6.96, 9.762], [-0.008, 11.106, 9.969], [3.922, 11.105, 9.969], [5.887, 1.412, 9.855], [1.958, 1.402, 9.884], [5.887, 3.163, 11.528], [1.957, 3.085, 11.605], [0.003, 4.6, 11.963], [3.909, 4.599, 11.963], [0.0, 9.512, 11.966], [3.926, 9.512, 11.966], [5.893, 7.949, 11.944], [1.962, 7.947, 11.943], [5.895, 1.22, 13.075], [1.964, 1.26, 13.187], [-0.005, 6.983, 14.067], [3.926, 6.983, 14.067], [-0.001, 3.218, 14.374], [3.922, 3.218, 14.374], [3.911, 10.758, 14.39], [0.016, 10.756, 14.39], [5.892, 5.124, 14.877], [1.962, 5.127, 14.878], [1.962, 8.848, 14.884], [5.892, 8.858, 14.883], [5.891, 1.456, 15.36], [1.96, 1.462, 15.369], [5.894, 6.996, 16.385], [1.964, 6.994, 16.393], [5.895, 3.393, 16.608], [5.895, 10.62, 16.61], [1.965, 10.619, 16.612], [1.964, 3.397, 16.611], [3.931, 5.199, 17.27], [-0.003, 5.199, 17.27], [-0.002, 8.798, 17.275], [3.931, 8.798, 17.275], [3.928, 1.45, 17.363], [-0.002, 1.45, 17.363], [1.96, 1.441, 19.438], [5.891, 1.441, 19.437], [1.961, 5.162, 19.398], [5.892, 5.161, 19.398], [1.962, 8.843, 19.394], [5.892, 8.841, 19.395], [0.003, 10.677, 19.422], [3.935, 10.677, 19.422], [0.003, 3.327, 19.426], [3.933, 3.327, 19.426], [0.002, 7.0, 19.417], [3.933, 7.0, 19.417], [1.967, 10.698, 21.52], [5.898, 10.698, 21.519], [1.967, 3.306, 21.522], [5.898, 3.306, 21.522], [1.967, 7.001, 21.522], [5.898, 7.0, 21.523], [0.003, 1.441, 22.247], [3.933, 1.441, 22.247], [0.003, 5.152, 22.256], [3.933, 5.152, 22.256], [0.003, 8.852, 22.254], [3.933, 8.852, 22.254], [0.005, 10.712, 23.8], [3.936, 10.712, 23.801], [0.005, 3.291, 23.803], [3.936, 3.291, 23.803], [0.005, 7.002, 23.81], [3.936, 7.002, 23.81], [5.9, 1.439, 24.532], [1.969, 1.439, 24.532], [5.9, 5.136, 24.536], [1.97, 5.136, 24.535], [5.9, 8.866, 24.534], [1.97, 8.866, 24.533], [0.002, 1.438, 26.636], [3.932, 1.438, 26.636], [0.002, 5.116, 26.632], [3.933, 5.116, 26.632], [0.002, 8.888, 26.628], [3.932, 8.888, 26.628], [5.905, 10.721, 26.656], [1.975, 10.722, 26.656], [5.905, 3.278, 26.659], [1.975, 3.279, 26.661], [5.906, 7.0, 26.619], [1.975, 7.0, 26.617]]}, "structure_relaxed_in_r2scan": {"lattice_angstrom": [[7.861, 0.0, 0.0], [0.0, 11.122, 0.0], [-3.938, -5.544, 46.195]], "species": ["Zr", "Zr", "Zr", "Zr", "Zr", "Zr", "Si", "Si", "Si", "Si", "Si", "Si", "Si", "Si", "Si", "Si", "Si", "Si", "Zr", "Zr", "Zr", "Zr", "Zr", "Zr", "P", "As", "Ga", "Ga", "As", "As", "As", "As", "Ga", "Ga", "P", "P", "Ga", "Ga", "P", "P", "Ga", "Ga", "Ga", "Ga", "Ga", "Ga", "As", "As", "As", "As", "Ga", "P", "Ga", "P", "Ga", "P", "Ga", "P", "As", "Ga", "As", "Ga", "As", "Ga", "As", "Ga", "Ga", "P", "Ga", "P", "Ga", "P", "Ga", "P", "As", "Ga", "As", "Ga", "As", "Ga", "As", "Ga", "Ga", "P", "Ga", "P", "Ga", "P", "Ga", "P", "As", "Ga", "As", "Ga", "As", "Ga", "As", "Ga", "Ga", "P", "Ga", "P", "Ga", "P", "Ga", "P", "As", "As", "As", "As", "Ga", "Ga", "Ga", "Ga", "Ga", "Ga", "P", "P", "Ga", "Ga", "P", "P", "Ga", "Ga", "As", "As", "As", "As", "Ga", "Ga", "As", "P", "Zr", "Zr", "Zr", "Zr", "Zr", "Zr", "Si", "Si", "Si", "Si", "Si", "Si", "Si", "Si", "Si", "Si", "Si", "Si", "Zr", "Zr", "Zr", "Zr", "Zr", "Zr", "Si", "Si", "Si", "Si", "Si", "Si", "Si", "Si", "Si", "Si", "Si", "Si", "Zr", "Zr", "Zr", "Zr", "Zr", "Zr", "Si", "Si", "Si", "Si", "Si", "Si", "Si", "Si", "Si", "Si", "Si", "Si", "Zr", "Zr", "Zr", "Zr", "Zr", "Zr", "Si", "Si", "Si", "Si", "Si", "Si", "Si", "Si", "Si", "Si", "Si", "Si"], "cartesian_positions_angstrom": [[0.009, 1.41, -17.468], [3.94, 1.41, -17.468], [3.938, 8.791, -17.352], [0.01, 8.791, -17.352], [0.011, 5.161, -17.344], [3.938, 5.161, -17.344], [5.905, 3.358, -16.676], [5.905, 10.573, -16.624], [1.974, 10.575, -16.615], [1.974, 3.353, -16.666], [5.905, 6.976, -16.418], [1.974, 6.974, -16.41], [5.905, 1.425, -15.435], [1.974, 1.42, -15.414], [5.904, 8.773, -14.847], [1.974, 8.782, -14.85], [5.904, 5.098, -14.892], [1.974, 5.091, -14.884], [3.963, 10.734, -14.423], [7.846, 10.734, -14.423], [7.855, 3.186, -14.492], [3.954, 3.186, -14.492], [0.009, 6.906, -14.106], [3.939, 6.906, -14.106], [5.904, 1.266, -13.223], [1.974, 1.199, -13.098], [1.972, 8.035, -11.911], [5.903, 8.029, -11.906], [3.942, 9.579, -11.94], [0.004, 9.579, -11.94], [7.854, 4.612, -11.982], [3.951, 4.612, -11.982], [5.902, 3.102, -11.627], [1.972, 3.181, -11.559], [5.901, 1.46, -9.862], [1.97, 1.478, -9.838], [0.007, 11.169, -9.983], [3.934, 11.169, -9.983], [1.971, 6.957, -9.764], [5.901, 6.963, -9.755], [7.862, 5.665, -9.714], [3.941, 5.665, -9.714], [5.899, 2.693, -7.825], [1.969, 2.697, -7.803], [1.969, 8.345, -7.858], [5.899, 8.353, -7.854], [0.006, 9.796, -7.923], [3.932, 9.796, -7.923], [3.935, 4.13, -7.84], [7.864, 4.13, -7.84], [7.862, 0.04, -5.904], [5.898, 6.975, -5.903], [7.861, 5.621, -5.898], [5.898, 1.372, -5.87], [3.933, 0.04, -5.904], [1.967, 6.972, -5.904], [3.934, 5.621, -5.898], [1.967, 1.369, -5.86], [7.861, 9.732, -3.931], [5.896, 8.293, -3.931], [7.861, 4.171, -3.931], [5.896, 2.732, -3.931], [3.93, 9.732, -3.931], [1.965, 8.293, -3.931], [3.93, 4.171, -3.931], [1.965, 2.732, -3.931], [7.861, 0.049, -1.965], [5.896, 6.951, -1.965], [7.861, 5.61, -1.965], [5.896, 1.39, -1.965], [3.93, 0.049, -1.965], [1.965, 6.951, -1.965], [3.93, 5.61, -1.965], [1.965, 1.39, -1.965], [7.861, 9.732, 0.0], [5.896, 8.293, 0.0], [7.861, 4.171, 0.0], [5.896, 2.732, 0.0], [3.93, 9.732, 0.0], [1.965, 8.293, 0.0], [3.93, 4.171, 0.0], [1.965, 2.732, 0.0], [7.861, 0.049, 1.965], [5.896, 6.951, 1.965], [7.861, 5.61, 1.965], [5.896, 1.39, 1.965], [3.93, 0.049, 1.965], [1.965, 6.951, 1.965], [3.93, 5.61, 1.965], [1.965, 1.39, 1.965], [7.861, 9.732, 3.931], [5.896, 8.293, 3.931], [7.861, 4.171, 3.931], [5.896, 2.732, 3.931], [3.93, 9.732, 3.931], [1.965, 8.293, 3.931], [3.93, 4.171, 3.931], [1.965, 2.732, 3.931], [7.86, 0.041, 5.899], [5.894, 6.971, 5.899], [7.861, 5.623, 5.892], [5.894, 1.367, 5.854], [3.928, 0.041, 5.899], [1.964, 6.974, 5.898], [3.928, 5.623, 5.892], [1.964, 1.37, 5.865], [3.927, 4.128, 7.828], [-0.001, 4.128, 7.828], [7.856, 9.797, 7.913], [3.931, 9.797, 7.914], [1.963, 8.356, 7.842], [5.894, 8.348, 7.846], [5.894, 2.697, 7.791], [1.963, 2.693, 7.814], [3.924, 5.667, 9.695], [0.003, 5.667, 9.695], [1.964, 6.963, 9.737], [5.894, 6.956, 9.746], [-0.004, 11.172, 9.969], [3.93, 11.172, 9.969], [5.893, 1.48, 9.824], [1.963, 1.462, 9.848], [5.894, 3.188, 11.54], [1.963, 3.108, 11.607], [0.012, 4.62, 11.96], [3.915, 4.62, 11.96], [0.002, 9.577, 11.919], [3.925, 9.577, 11.919], [5.894, 8.034, 11.889], [1.964, 8.028, 11.885], [5.895, 1.2, 13.067], [1.964, 1.267, 13.192], [-0.001, 6.913, 14.074], [3.93, 6.913, 14.074], [0.014, 3.192, 14.46], [3.916, 3.192, 14.46], [3.906, 10.74, 14.394], [0.023, 10.74, 14.394], [5.895, 5.098, 14.852], [1.965, 5.105, 14.859], [1.964, 8.781, 14.818], [5.895, 8.789, 14.821], [5.895, 1.427, 15.382], [1.965, 1.432, 15.402], [5.895, 6.981, 16.377], [1.965, 6.983, 16.384], [5.895, 3.36, 16.632], [5.895, 10.583, 16.583], [1.965, 10.582, 16.593], [1.965, 3.366, 16.642], [3.932, 5.17, 17.306], [-0.002, 5.17, 17.306], [-0.001, 8.8, 17.315], [3.931, 8.8, 17.315], [3.93, 1.419, 17.431], [-0.0, 1.419, 17.431], [1.964, 1.423, 19.472], [5.895, 1.422, 19.471], [1.965, 5.148, 19.427], [5.895, 5.146, 19.427], [1.965, 8.827, 19.424], [5.895, 8.827, 19.423], [0.002, 10.665, 19.462], [3.932, 10.665, 19.462], [0.001, 3.298, 19.457], [3.933, 3.298, 19.457], [0.002, 6.983, 19.428], [3.932, 6.983, 19.428], [1.966, 10.682, 21.575], [5.897, 10.682, 21.575], [1.966, 3.293, 21.57], [5.897, 3.292, 21.569], [1.966, 6.988, 21.56], [5.897, 6.988, 21.56], [0.001, 1.427, 22.287], [3.932, 1.427, 22.287], [0.001, 5.138, 22.292], [3.932, 5.138, 22.292], [0.001, 8.84, 22.293], [3.932, 8.84, 22.293], [0.001, 10.7, 23.855], [3.932, 10.7, 23.855], [0.001, 3.28, 23.853], [3.932, 3.28, 23.853], [0.001, 6.989, 23.86], [3.932, 6.989, 23.86], [5.897, 1.43, 24.59], [1.967, 1.43, 24.59], [5.897, 5.124, 24.575], [1.967, 5.124, 24.575], [5.897, 8.856, 24.581], [1.967, 8.856, 24.581], [0.001, 1.428, 26.724], [3.931, 1.428, 26.724], [0.001, 5.11, 26.691], [3.931, 5.11, 26.691], [-0.0, 8.864, 26.696], [3.932, 8.864, 26.696], [5.898, 10.712, 26.725], [1.968, 10.713, 26.725], [5.898, 3.27, 26.729], [1.968, 3.27, 26.728], [5.898, 6.987, 26.682], [1.968, 6.988, 26.682]]}}, {"contact_face": "(110)", "contact_strains_percent": [2.7, 1.1], "area_angstrom2": 87.4, "formula": "As28Ga54P29Si36Zr25", "electron_barrier_eV": 1.17, "hole_barrier_eV": 0.64, "interface_energy_J_per_m2": 0.85, "rough_electron_barriers_at_the_semiconductors_upper_and_lower_faces_from_the_field_in_its_middle_eV": [1.03, 1.31], "k_mesh": [4, 2, 1], "largest_force_eV_per_angstrom": 0.092, "relaxation_settled": true, "thickest_mixed_layer_angstrom": 1.3, "contact_atoms": 61, "contact_atoms_over_3.6_angstrom_from_the_semiconductors": 34, "structure_from_the_learned_potential": {"lattice_angstrom": [[7.861, 0.0, 0.0], [0.0, 11.122, 0.0], [1.554, -0.91, 39.508]], "species": ["Si", "Si", "Si", "Si", "Si", "Si", "Si", "Si", "Si", "Si", "Si", "Si", "Zr", "Zr", "Zr", "Zr", "Zr", "Zr", "Ga", "As", "As", "As", "Ga", "As", "Ga", "P", "P", "Ga", "P", "P", "Ga", "P", "Ga", "Ga", "Ga", "Ga", "Ga", "As", "Ga", "As", "As", "As", "Ga", "P", "Ga", "P", "Ga", "P", "Ga", "P", "As", "Ga", "As", "Ga", "As", "Ga", "As", "Ga", "Ga", "P", "Ga", "P", "Ga", "P", "Ga", "P", "As", "Ga", "As", "Ga", "As", "Ga", "As", "Ga", "Ga", "P", "Ga", "P", "Ga", "P", "Ga", "P", "As", "Ga", "As", "Ga", "As", "Ga", "As", "Ga", "Ga", "P", "Ga", "P", "Ga", "P", "Ga", "P", "As", "As", "As", "As", "Ga", "Ga", "Ga", "Ga", "Ga", "Ga", "P", "Ga", "P", "P", "Ga", "P", "Ga", "Ga", "As", "As", "Ga", "As", "As", "Ga", "Ga", "Zr", "P", "Ga", "P", "P", "Ga", "P", "Zr", "Zr", "Zr", "Zr", "Zr", "Zr", "Si", "Si", "Si", "Si", "Si", "Si", "Si", "Si", "Si", "Si", "Si", "Si", "Zr", "Zr", "Zr", "Zr", "Zr", "Zr", "Si", "Si", "Si", "Si", "Si", "Si", "Si", "Si", "Si", "Si", "Si", "Si", "Zr", "Zr", "Zr", "Zr", "Zr", "Zr"], "cartesian_positions_angstrom": [[6.99, 6.194, -16.237], [6.969, 2.46, -16.214], [6.973, 9.882, -16.18], [3.992, 4.331, -15.532], [4.003, 0.584, -15.398], [3.931, 8.049, -15.393], [2.529, 2.44, -15.137], [2.428, 9.895, -15.031], [2.454, 6.213, -15.019], [7.391, 4.317, -14.55], [7.43, 8.018, -14.554], [7.34, 0.56, -14.484], [5.311, 6.152, -14.016], [5.294, 2.541, -13.973], [5.316, 9.818, -13.904], [2.174, 4.261, -13.26], [2.066, 0.657, -13.094], [2.016, 8.142, -12.959], [7.87, 6.078, -12.714], [7.788, 2.53, -12.674], [7.77, 9.89, -12.318], [4.555, 4.564, -11.946], [5.943, 7.919, -11.85], [3.688, 9.905, -11.739], [4.081, 2.03, -11.461], [0.649, 4.221, -11.251], [1.984, 7.085, -10.09], [7.806, 11.226, -10.151], [2.112, 1.331, -9.93], [5.749, 1.347, -9.813], [3.931, 5.711, -9.827], [5.926, 7.039, -9.677], [0.045, 5.753, -9.602], [3.931, 10.961, -9.55], [1.947, 8.264, -7.984], [1.963, 2.734, -7.953], [5.849, 2.728, -7.883], [0.055, 9.83, -8.021], [5.997, 8.362, -7.753], [3.906, 4.196, -7.917], [7.842, 4.148, -7.796], [3.939, 9.596, -7.65], [7.882, 0.038, -5.948], [5.919, 6.931, -5.864], [7.873, 5.593, -5.858], [5.9, 1.391, -5.9], [3.92, 0.082, -5.85], [1.937, 6.963, -5.94], [3.906, 5.612, -5.917], [1.966, 1.415, -5.929], [7.861, 9.732, -3.931], [5.896, 8.293, -3.931], [7.861, 4.171, -3.931], [5.896, 2.732, -3.931], [3.93, 9.732, -3.931], [1.965, 8.293, -3.931], [3.93, 4.171, -3.931], [1.965, 2.732, -3.931], [7.861, 0.049, -1.965], [5.896, 6.951, -1.965], [7.861, 5.61, -1.965], [5.896, 1.39, -1.965], [3.93, 0.049, -1.965], [1.965, 6.951, -1.965], [3.93, 5.61, -1.965], [1.965, 1.39, -1.965], [7.861, 9.732, 0.0], [5.896, 8.293, 0.0], [7.861, 4.171, 0.0], [5.896, 2.732, 0.0], [3.93, 9.732, 0.0], [1.965, 8.293, 0.0], [3.93, 4.171, 0.0], [1.965, 2.732, 0.0], [7.861, 0.049, 1.965], [5.896, 6.951, 1.965], [7.861, 5.61, 1.965], [5.896, 1.39, 1.965], [3.93, 0.049, 1.965], [1.965, 6.951, 1.965], [3.93, 5.61, 1.965], [1.965, 1.39, 1.965], [7.861, 9.732, 3.931], [5.896, 8.293, 3.931], [7.861, 4.171, 3.931], [5.896, 2.732, 3.931], [3.93, 9.732, 3.931], [1.965, 8.293, 3.931], [3.93, 4.171, 3.931], [1.965, 2.732, 3.931], [7.856, 0.04, 5.9], [5.893, 6.96, 5.934], [7.85, 5.612, 5.879], [5.882, 1.368, 5.87], [3.926, 0.026, 5.897], [1.962, 6.938, 5.868], [3.935, 5.6, 5.916], [1.969, 1.384, 5.898], [7.837, 4.13, 7.81], [3.924, 9.696, 7.874], [7.855, 9.731, 7.886], [3.942, 4.203, 7.93], [1.946, 8.281, 7.809], [5.862, 2.722, 7.801], [1.989, 2.745, 7.847], [5.899, 8.281, 7.937], [7.777, 5.558, 9.75], [3.974, 11.175, 9.802], [1.904, 6.852, 9.698], [0.002, 11.185, 9.839], [2.002, 1.381, 9.799], [5.89, 1.42, 9.772], [3.94, 5.604, 9.964], [5.901, 6.993, 9.988], [2.031, 8.197, 11.558], [2.012, 2.859, 11.632], [7.764, 4.1, 11.719], [3.979, 9.669, 11.771], [5.546, 2.598, 11.845], [0.08, 9.945, 11.966], [3.894, 4.344, 12.078], [6.085, 8.244, 12.124], [2.246, 10.405, 13.42], [7.449, 1.612, 13.498], [2.475, 7.101, 13.607], [0.691, 5.263, 13.68], [2.078, 1.773, 13.859], [6.264, 7.131, 14.306], [6.174, 10.64, 14.535], [6.275, 3.5, 14.765], [4.265, 5.335, 14.852], [4.072, 8.826, 14.942], [4.356, 1.692, 15.013], [0.94, 7.044, 15.758], [1.051, 10.903, 15.818], [1.027, 3.396, 15.836], [6.774, 8.916, 16.199], [6.826, 1.559, 16.346], [6.766, 5.207, 16.369], [3.876, 10.824, 16.82], [3.834, 3.464, 16.912], [3.826, 7.089, 16.93], [2.317, 8.96, 17.219], [2.314, 5.275, 17.256], [2.393, 1.559, 17.297], [7.213, 10.803, 18.019], [7.211, 3.408, 18.066], [7.192, 7.132, 18.056], [5.08, 1.552, 18.52], [5.071, 5.267, 18.544], [5.068, 8.969, 18.495], [1.932, 3.416, 19.263], [1.918, 7.122, 19.248], [1.93, 10.812, 19.251], [7.662, 1.534, 19.788], [7.657, 5.266, 19.802], [7.646, 8.972, 19.782], [4.697, 3.404, 20.495], [4.692, 7.134, 20.488], [4.689, 10.814, 20.483], [3.184, 1.547, 20.833], [3.193, 5.269, 20.829], [3.177, 8.975, 20.826], [0.22, 3.4, 21.523], [0.214, 7.117, 21.525], [0.221, 10.819, 21.538], [5.956, 1.53, 22.052], [5.953, 5.288, 22.059], [5.95, 8.971, 22.082], [2.812, 3.413, 22.782], [2.82, 7.13, 22.787], [2.794, 10.814, 22.808]]}, "structure_relaxed_in_r2scan": {"lattice_angstrom": [[7.861, 0.0, 0.0], [0.0, 11.122, 0.0], [1.567, -0.889, 39.546]], "species": ["Si", "Si", "Si", "Si", "Si", "Si", "Si", "Si", "Si", "Si", "Si", "Si", "Zr", "Zr", "Zr", "Zr", "Zr", "Zr", "Ga", "As", "As", "As", "Ga", "As", "Ga", "P", "P", "Ga", "P", "P", "Ga", "P", "Ga", "Ga", "Ga", "Ga", "Ga", "As", "Ga", "As", "As", "As", "Ga", "P", "Ga", "P", "Ga", "P", "Ga", "P", "As", "Ga", "As", "Ga", "As", "Ga", "As", "Ga", "Ga", "P", "Ga", "P", "Ga", "P", "Ga", "P", "As", "Ga", "As", "Ga", "As", "Ga", "As", "Ga", "Ga", "P", "Ga", "P", "Ga", "P", "Ga", "P", "As", "Ga", "As", "Ga", "As", "Ga", "As", "Ga", "Ga", "P", "Ga", "P", "Ga", "P", "Ga", "P", "As", "As", "As", "As", "Ga", "Ga", "Ga", "Ga", "Ga", "Ga", "P", "Ga", "P", "P", "Ga", "P", "Ga", "Ga", "As", "As", "Ga", "As", "As", "Ga", "Ga", "Zr", "P", "Ga", "P", "P", "Ga", "P", "Zr", "Zr", "Zr", "Zr", "Zr", "Zr", "Si", "Si", "Si", "Si", "Si", "Si", "Si", "Si", "Si", "Si", "Si", "Si", "Zr", "Zr", "Zr", "Zr", "Zr", "Zr", "Si", "Si", "Si", "Si", "Si", "Si", "Si", "Si", "Si", "Si", "Si", "Si", "Zr", "Zr", "Zr", "Zr", "Zr", "Zr"], "cartesian_positions_angstrom": [[6.986, 6.165, -16.238], [6.964, 2.446, -16.199], [6.98, 9.859, -16.189], [3.97, 4.322, -15.551], [3.993, 0.568, -15.402], [3.944, 8.028, -15.429], [2.528, 2.428, -15.175], [2.441, 9.88, -15.077], [2.474, 6.198, -15.052], [7.374, 4.303, -14.536], [7.436, 8.002, -14.565], [7.333, 0.544, -14.483], [5.32, 6.137, -14.035], [5.265, 2.536, -13.977], [5.295, 9.77, -13.924], [2.171, 4.244, -13.281], [2.091, 0.645, -13.134], [2.022, 8.129, -13.013], [7.884, 6.079, -12.746], [7.795, 2.487, -12.637], [7.787, 9.852, -12.319], [4.524, 4.596, -11.938], [6.004, 7.902, -11.847], [3.687, 9.888, -11.75], [4.007, 2.117, -11.436], [0.669, 4.226, -11.258], [1.994, 7.092, -10.058], [7.822, 11.258, -10.16], [2.123, 1.349, -9.884], [5.726, 1.355, -9.84], [3.934, 5.73, -9.802], [5.917, 7.052, -9.652], [0.038, 5.778, -9.615], [3.93, 10.939, -9.577], [1.936, 8.259, -7.964], [1.969, 2.739, -7.919], [5.848, 2.716, -7.891], [0.047, 9.843, -8.01], [5.986, 8.376, -7.734], [3.915, 4.2, -7.897], [7.838, 4.144, -7.82], [3.926, 9.605, -7.651], [7.881, 0.05, -5.941], [5.923, 6.933, -5.86], [7.872, 5.589, -5.869], [5.902, 1.395, -5.9], [3.923, 0.089, -5.851], [1.937, 6.959, -5.928], [3.915, 5.625, -5.909], [1.967, 1.418, -5.913], [7.861, 9.732, -3.931], [5.896, 8.293, -3.931], [7.861, 4.171, -3.931], [5.896, 2.732, -3.931], [3.93, 9.732, -3.931], [1.965, 8.293, -3.931], [3.93, 4.171, -3.931], [1.965, 2.732, -3.931], [7.861, 0.049, -1.965], [5.896, 6.951, -1.965], [7.861, 5.61, -1.965], [5.896, 1.39, -1.965], [3.93, 0.049, -1.965], [1.965, 6.951, -1.965], [3.93, 5.61, -1.965], [1.965, 1.39, -1.965], [7.861, 9.732, 0.0], [5.896, 8.293, 0.0], [7.861, 4.171, 0.0], [5.896, 2.732, 0.0], [3.93, 9.732, 0.0], [1.965, 8.293, 0.0], [3.93, 4.171, 0.0], [1.965, 2.732, 0.0], [7.861, 0.049, 1.965], [5.896, 6.951, 1.965], [7.861, 5.61, 1.965], [5.896, 1.39, 1.965], [3.93, 0.049, 1.965], [1.965, 6.951, 1.965], [3.93, 5.61, 1.965], [1.965, 1.39, 1.965], [7.861, 9.732, 3.931], [5.896, 8.293, 3.931], [7.861, 4.171, 3.931], [5.896, 2.732, 3.931], [3.93, 9.732, 3.931], [1.965, 8.293, 3.931], [3.93, 4.171, 3.931], [1.965, 2.732, 3.931], [7.855, 0.044, 5.899], [5.894, 6.957, 5.929], [7.852, 5.613, 5.885], [5.883, 1.372, 5.865], [3.926, 0.028, 5.901], [1.963, 6.936, 5.866], [3.936, 5.602, 5.919], [1.968, 1.386, 5.895], [7.838, 4.147, 7.826], [3.922, 9.691, 7.868], [7.85, 9.725, 7.874], [3.942, 4.201, 7.929], [1.942, 8.274, 7.808], [5.872, 2.729, 7.791], [1.98, 2.754, 7.837], [5.896, 8.269, 7.938], [7.786, 5.548, 9.802], [3.98, 11.185, 9.78], [1.911, 6.851, 9.697], [-0.001, 11.176, 9.832], [1.996, 1.368, 9.77], [5.898, 1.42, 9.74], [3.942, 5.612, 9.966], [5.899, 6.991, 9.994], [2.02, 8.249, 11.523], [1.991, 2.833, 11.602], [7.773, 4.113, 11.797], [3.946, 9.735, 11.779], [5.5, 2.518, 11.843], [0.083, 9.937, 11.958], [3.888, 4.317, 12.064], [6.049, 8.287, 12.128], [2.209, 10.468, 13.427], [7.44, 1.588, 13.467], [2.46, 7.152, 13.568], [1.155, 5.118, 13.675], [2.064, 1.775, 13.866], [6.217, 7.15, 14.352], [6.165, 10.71, 14.631], [6.287, 3.456, 14.787], [4.235, 5.318, 14.877], [4.045, 8.848, 14.963], [4.322, 1.69, 15.062], [0.987, 7.095, 15.775], [1.083, 10.949, 15.857], [1.04, 3.394, 15.858], [6.744, 8.894, 16.161], [6.81, 1.596, 16.347], [6.766, 5.243, 16.33], [3.869, 10.82, 16.86], [3.808, 3.476, 16.94], [3.792, 7.104, 16.945], [2.312, 8.979, 17.254], [2.303, 5.29, 17.278], [2.419, 1.57, 17.348], [7.202, 10.804, 18.023], [7.211, 3.426, 18.065], [7.175, 7.144, 18.018], [5.079, 1.56, 18.532], [5.07, 5.278, 18.532], [5.067, 8.971, 18.504], [1.931, 3.428, 19.294], [1.901, 7.132, 19.251], [1.92, 10.821, 19.278], [7.655, 1.554, 19.805], [7.654, 5.276, 19.811], [7.637, 8.968, 19.794], [4.691, 3.411, 20.51], [4.684, 7.141, 20.51], [4.68, 10.823, 20.506], [3.207, 1.561, 20.856], [3.218, 5.275, 20.838], [3.196, 8.982, 20.838], [0.23, 3.408, 21.544], [0.226, 7.127, 21.534], [0.224, 10.828, 21.554], [5.969, 1.541, 22.08], [5.964, 5.29, 22.064], [5.97, 8.978, 22.098], [2.813, 3.423, 22.811], [2.827, 7.136, 22.803], [2.793, 10.821, 22.837]]}}, {"contact_face": "(021)", "contact_strains_percent": [0.5, -5.1], "area_angstrom2": 87.4, "formula": "As26Ga45P24Si48Zr30", "electron_barrier_eV": 0.99, "hole_barrier_eV": 0.82, "interface_energy_J_per_m2": 0.64, "rough_electron_barriers_at_the_semiconductors_upper_and_lower_faces_from_the_field_in_its_middle_eV": [0.92, 1.06], "k_mesh": [4, 4, 1], "largest_force_eV_per_angstrom": 0.101, "relaxation_settled": true, "thickest_mixed_layer_angstrom": 0.0, "contact_atoms": 78, "contact_atoms_over_3.6_angstrom_from_the_semiconductors": 51, "structure_from_the_learned_potential": {"lattice_angstrom": [[7.861, 5.561, 0.0], [-7.861, 5.561, 0.0], [-5.459, -0.732, 38.174]], "species": ["Si", "Si", "Si", "Si", "Si", "Si", "Si", "Si", "Si", "Si", "Si", "Si", "Zr", "Zr", "Zr", "Zr", "Zr", "Zr", "As", "As", "Ga", "P", "P", "P", "Ga", "P", "Ga", "Ga", "Ga", "Ga", "Ga", "Ga", "As", "Ga", "As", "As", "As", "Ga", "P", "Ga", "P", "Ga", "P", "Ga", "P", "As", "Ga", "As", "Ga", "As", "Ga", "As", "Ga", "Ga", "P", "Ga", "P", "Ga", "P", "Ga", "P", "As", "Ga", "As", "Ga", "As", "Ga", "As", "Ga", "Ga", "P", "Ga", "P", "Ga", "P", "Ga", "P", "As", "Ga", "As", "Ga", "As", "Ga", "As", "Ga", "Ga", "P", "Ga", "P", "Ga", "P", "Ga", "P", "As", "As", "As", "As", "Ga", "Ga", "Ga", "Ga", "Ga", "Ga", "Ga", "Ga", "P", "P", "P", "P", "As", "As", "As", "As", "Zr", "Zr", "Zr", "Zr", "Zr", "Zr", "Si", "Si", "Si", "Si", "Si", "Si", "Si", "Si", "Si", "Si", "Si", "Si", "Zr", "Zr", "Zr", "Zr", "Zr", "Zr", "Si", "Si", "Si", "Si", "Si", "Si", "Si", "Si", "Si", "Si", "Si", "Si", "Zr", "Zr", "Zr", "Zr", "Zr", "Zr", "Si", "Si", "Si", "Si", "Si", "Si", "Si", "Si", "Si", "Si", "Si", "Si", "Zr", "Zr", "Zr", "Zr", "Zr", "Zr"], "cartesian_positions_angstrom": [[-1.159, 7.677, -14.842], [6.692, 5.847, -14.821], [-1.189, 3.949, -14.726], [2.078, 3.994, -14.449], [2.026, 7.668, -14.348], [-5.835, 5.786, -14.321], [4.2, 4.009, -13.466], [-0.38, 9.567, -13.472], [4.161, 7.628, -13.37], [-3.746, 5.815, -13.282], [-0.4, 2.068, -13.281], [-0.402, 5.775, -13.222], [2.239, 2.198, -12.432], [2.269, 5.804, -12.387], [2.308, 9.414, -12.319], [-2.124, 7.73, -12.252], [5.741, 5.807, -12.187], [-2.249, 3.898, -12.113], [0.369, 4.048, -11.564], [-0.199, 9.428, -11.191], [3.947, 3.798, -10.975], [1.968, 7.264, -10.021], [-5.818, 6.891, -9.907], [-1.975, 1.767, -9.944], [-3.992, 5.247, -10.064], [-2.024, 6.735, -9.828], [3.927, 5.955, -9.748], [0.099, 5.707, -9.71], [7.811, 5.862, -9.702], [-2.001, 8.223, -7.921], [2.032, 2.686, -7.924], [1.954, 8.381, -7.86], [3.948, 4.213, -7.935], [-1.956, 2.845, -7.793], [-0.076, 9.755, -7.871], [0.101, 4.168, -7.826], [-3.942, 4.2, -7.831], [-3.93, 5.616, -5.881], [1.954, 6.964, -5.928], [-0.001, 0.049, -5.886], [-1.966, 6.955, -5.899], [0.011, 5.614, -5.881], [5.903, 6.952, -5.906], [3.927, 5.616, -5.901], [-5.886, 6.955, -5.911], [-3.93, 4.171, -3.931], [1.965, 8.293, -3.931], [0.0, 9.732, -3.931], [-1.965, 8.293, -3.931], [0.0, 4.171, -3.931], [-1.965, 2.732, -3.931], [3.93, 4.171, -3.931], [1.965, 2.732, -3.931], [-3.93, 5.61, -1.965], [1.965, 6.951, -1.965], [0.0, 0.049, -1.965], [-1.965, 6.951, -1.965], [0.0, 5.61, -1.965], [5.896, 6.951, -1.965], [3.93, 5.61, -1.965], [-5.896, 6.951, -1.965], [-3.93, 4.171, 0.0], [1.965, 8.293, 0.0], [0.0, 9.732, 0.0], [-1.965, 8.293, 0.0], [0.0, 4.171, 0.0], [-1.965, 2.732, 0.0], [3.93, 4.171, 0.0], [1.965, 2.732, 0.0], [-3.93, 5.61, 1.965], [1.965, 6.951, 1.965], [0.0, 0.049, 1.965], [-1.965, 6.951, 1.965], [0.0, 5.61, 1.965], [5.896, 6.951, 1.965], [3.93, 5.61, 1.965], [-5.896, 6.951, 1.965], [-3.93, 4.171, 3.931], [1.965, 8.293, 3.931], [0.0, 9.732, 3.931], [-1.965, 8.293, 3.931], [0.0, 4.171, 3.931], [-1.965, 2.732, 3.931], [3.93, 4.171, 3.931], [1.965, 2.732, 3.931], [-3.909, 5.621, 5.882], [1.947, 6.954, 5.888], [-0.011, 0.063, 5.886], [-1.948, 6.958, 5.902], [0.004, 5.592, 5.87], [5.871, 6.943, 5.922], [3.901, 5.605, 5.886], [-5.886, 6.948, 5.953], [0.011, 4.088, 7.805], [-3.933, 4.176, 7.834], [3.918, 4.16, 7.856], [-0.021, 9.766, 7.866], [1.962, 8.37, 7.797], [-2.004, 8.312, 7.866], [-1.976, 2.706, 7.916], [1.988, 2.672, 7.999], [-0.023, 5.907, 9.357], [3.976, 5.777, 9.628], [0.048, 11.264, 9.784], [-4.014, 5.533, 9.837], [2.004, 7.061, 9.723], [-2.102, 6.953, 9.791], [5.972, 7.049, 10.064], [-5.879, 7.026, 10.202], [0.03, 9.018, 11.347], [0.07, 4.704, 11.431], [-4.22, 3.65, 11.603], [3.52, 4.985, 11.896], [6.133, 5.19, 12.485], [-1.756, 3.086, 12.476], [-1.68, 6.989, 12.458], [1.684, 7.041, 12.506], [-6.136, 5.152, 12.69], [1.771, 3.14, 12.718], [-3.463, 5.07, 13.472], [-3.453, 8.779, 13.496], [4.288, 6.896, 13.543], [-0.161, 1.366, 13.663], [-0.296, 8.859, 13.764], [-0.327, 5.077, 13.773], [1.9, 8.819, 14.632], [1.866, 5.096, 14.658], [-5.932, 6.92, 14.689], [5.123, 5.089, 15.043], [-2.742, 3.243, 15.048], [-2.7, 6.951, 15.095], [-0.069, 6.952, 15.744], [-0.097, 3.201, 15.75], [-0.098, 10.676, 15.763], [3.274, 6.941, 16.055], [3.302, 3.238, 16.033], [-4.552, 5.082, 16.042], [5.925, 6.936, 16.768], [-1.91, 8.788, 16.757], [-1.905, 5.085, 16.741], [1.33, 1.378, 17.078], [1.323, 8.816, 17.063], [1.315, 5.072, 17.065], [-4.38, 6.941, 18.027], [3.468, 8.799, 18.034], [3.47, 5.088, 18.026], [-1.14, 6.944, 18.364], [-1.144, 3.225, 18.366], [6.709, 5.103, 18.373], [1.488, 6.949, 19.066], [1.488, 3.229, 19.077], [-6.378, 5.086, 19.079], [4.881, 6.943, 19.363], [-2.974, 8.798, 19.346], [-2.967, 5.086, 19.344], [-0.345, 1.371, 20.079], [-0.354, 8.794, 20.08], [-0.336, 5.096, 20.059], [-4.949, 6.926, 20.383], [2.901, 8.801, 20.399], [2.905, 5.098, 20.385], [-2.814, 6.941, 21.375], [-2.799, 3.239, 21.353], [5.041, 5.089, 21.386], [0.419, 6.972, 21.658], [0.433, 3.224, 21.674], [0.413, 10.626, 21.679], [3.078, 6.947, 22.383], [3.106, 3.234, 22.321], [-4.796, 5.083, 22.386], [-1.4, 1.363, 22.702], [-1.415, 8.794, 22.725], [-1.39, 5.107, 22.667]]}, "structure_relaxed_in_r2scan": {"lattice_angstrom": [[7.861, 5.561, 0.0], [-7.861, 5.561, 0.0], [-5.459, -0.72, 38.159]], "species": ["Si", "Si", "Si", "Si", "Si", "Si", "Si", "Si", "Si", "Si", "Si", "Si", "Zr", "Zr", "Zr", "Zr", "Zr", "Zr", "As", "As", "Ga", "P", "P", "P", "Ga", "P", "Ga", "Ga", "Ga", "Ga", "Ga", "Ga", "As", "Ga", "As", "As", "As", "Ga", "P", "Ga", "P", "Ga", "P", "Ga", "P", "As", "Ga", "As", "Ga", "As", "Ga", "As", "Ga", "Ga", "P", "Ga", "P", "Ga", "P", "Ga", "P", "As", "Ga", "As", "Ga", "As", "Ga", "As", "Ga", "Ga", "P", "Ga", "P", "Ga", "P", "Ga", "P", "As", "Ga", "As", "Ga", "As", "Ga", "As", "Ga", "Ga", "P", "Ga", "P", "Ga", "P", "Ga", "P", "As", "As", "As", "As", "Ga", "Ga", "Ga", "Ga", "Ga", "Ga", "Ga", "Ga", "P", "P", "P", "P", "As", "As", "As", "As", "Zr", "Zr", "Zr", "Zr", "Zr", "Zr", "Si", "Si", "Si", "Si", "Si", "Si", "Si", "Si", "Si", "Si", "Si", "Si", "Zr", "Zr", "Zr", "Zr", "Zr", "Zr", "Si", "Si", "Si", "Si", "Si", "Si", "Si", "Si", "Si", "Si", "Si", "Si", "Zr", "Zr", "Zr", "Zr", "Zr", "Zr", "Si", "Si", "Si", "Si", "Si", "Si", "Si", "Si", "Si", "Si", "Si", "Si", "Zr", "Zr", "Zr", "Zr", "Zr", "Zr"], "cartesian_positions_angstrom": [[-1.13, 7.658, -14.828], [6.715, 5.834, -14.815], [-1.17, 3.94, -14.721], [2.076, 3.971, -14.472], [2.016, 7.642, -14.358], [-5.813, 5.803, -14.342], [4.185, 3.99, -13.456], [-0.354, 9.536, -13.443], [4.142, 7.622, -13.357], [-3.755, 5.818, -13.241], [-0.406, 2.04, -13.278], [-0.413, 5.774, -13.225], [2.21, 2.187, -12.425], [2.253, 5.792, -12.396], [2.277, 9.41, -12.345], [-2.101, 7.754, -12.258], [5.756, 5.775, -12.22], [-2.225, 3.86, -12.128], [0.372, 4.053, -11.522], [-0.185, 9.412, -11.118], [3.919, 3.808, -11.001], [1.984, 7.294, -10.033], [-5.801, 6.892, -9.884], [-1.989, 1.806, -9.97], [-4.003, 5.199, -10.023], [-2.047, 6.718, -9.832], [3.934, 5.955, -9.769], [0.112, 5.758, -9.717], [7.798, 5.911, -9.74], [-2.008, 8.222, -7.935], [2.032, 2.693, -7.911], [1.943, 8.371, -7.845], [3.948, 4.232, -7.929], [-1.956, 2.831, -7.795], [-0.08, 9.768, -7.892], [0.089, 4.176, -7.841], [-3.949, 4.182, -7.795], [-3.932, 5.629, -5.873], [1.95, 6.958, -5.913], [-0.0, 0.045, -5.893], [-1.967, 6.959, -5.898], [0.005, 5.612, -5.884], [5.907, 6.953, -5.897], [3.929, 5.616, -5.904], [-5.889, 6.958, -5.9], [-3.93, 4.171, -3.931], [1.965, 8.293, -3.931], [0.0, 9.732, -3.931], [-1.965, 8.293, -3.931], [0.0, 4.171, -3.931], [-1.965, 2.732, -3.931], [3.93, 4.171, -3.931], [1.965, 2.732, -3.931], [-3.93, 5.61, -1.965], [1.965, 6.951, -1.965], [0.0, 0.049, -1.965], [-1.965, 6.951, -1.965], [0.0, 5.61, -1.965], [5.896, 6.951, -1.965], [3.93, 5.61, -1.965], [-5.896, 6.951, -1.965], [-3.93, 4.171, 0.0], [1.965, 8.293, 0.0], [0.0, 9.732, 0.0], [-1.965, 8.293, 0.0], [0.0, 4.171, 0.0], [-1.965, 2.732, 0.0], [3.93, 4.171, 0.0], [1.965, 2.732, 0.0], [-3.93, 5.61, 1.965], [1.965, 6.951, 1.965], [0.0, 0.049, 1.965], [-1.965, 6.951, 1.965], [0.0, 5.61, 1.965], [5.896, 6.951, 1.965], [3.93, 5.61, 1.965], [-5.896, 6.951, 1.965], [-3.93, 4.171, 3.931], [1.965, 8.293, 3.931], [0.0, 9.732, 3.931], [-1.965, 8.293, 3.931], [0.0, 4.171, 3.931], [-1.965, 2.732, 3.931], [3.93, 4.171, 3.931], [1.965, 2.732, 3.931], [-3.91, 5.623, 5.889], [1.946, 6.958, 5.88], [-0.009, 0.065, 5.898], [-1.952, 6.971, 5.902], [-0.002, 5.609, 5.86], [5.876, 6.95, 5.916], [3.908, 5.612, 5.888], [-5.883, 6.957, 5.951], [0.009, 4.092, 7.768], [-3.932, 4.166, 7.829], [3.919, 4.182, 7.863], [-0.032, 9.777, 7.883], [1.95, 8.377, 7.788], [-2.013, 8.312, 7.885], [-1.965, 2.703, 7.926], [1.982, 2.686, 8.005], [-0.035, 5.894, 9.339], [3.98, 5.819, 9.633], [0.057, 11.277, 9.829], [-4.048, 5.551, 9.823], [1.979, 7.066, 9.709], [-2.108, 6.921, 9.785], [5.973, 7.082, 10.07], [-5.882, 7.076, 10.17], [0.038, 8.998, 11.316], [0.082, 4.784, 11.47], [-4.236, 3.648, 11.568], [3.522, 4.989, 11.883], [6.136, 5.129, 12.531], [-1.749, 3.136, 12.503], [-1.668, 6.992, 12.482], [1.707, 7.043, 12.524], [-6.146, 5.11, 12.72], [1.767, 3.14, 12.732], [-3.472, 5.098, 13.466], [-3.468, 8.75, 13.474], [4.332, 6.889, 13.515], [-0.16, 1.365, 13.627], [-0.292, 8.818, 13.778], [-0.364, 5.095, 13.826], [1.91, 8.796, 14.647], [1.87, 5.108, 14.664], [-5.938, 6.923, 14.691], [5.114, 5.088, 15.053], [-2.752, 3.238, 15.036], [-2.726, 6.95, 15.082], [-0.078, 6.947, 15.78], [-0.091, 3.209, 15.734], [-0.09, 10.661, 15.744], [3.269, 6.939, 16.039], [3.289, 3.241, 16.046], [-4.567, 5.077, 16.056], [5.935, 6.933, 16.746], [-1.917, 8.792, 16.756], [-1.912, 5.071, 16.737], [1.346, 1.376, 17.076], [1.326, 8.803, 17.076], [1.313, 5.077, 17.075], [-4.367, 6.939, 18.027], [3.479, 8.792, 18.023], [3.477, 5.087, 18.019], [-1.148, 6.942, 18.369], [-1.147, 3.22, 18.348], [6.711, 5.087, 18.351], [1.492, 6.943, 19.062], [1.496, 3.231, 19.071], [-6.37, 5.081, 19.072], [4.891, 6.934, 19.349], [-2.973, 8.798, 19.358], [-2.971, 5.083, 19.343], [-0.327, 1.375, 20.08], [-0.337, 8.794, 20.095], [-0.329, 5.089, 20.066], [-4.949, 6.932, 20.381], [2.909, 8.796, 20.389], [2.909, 5.094, 20.383], [-2.8, 6.935, 21.358], [-2.777, 3.233, 21.327], [5.06, 5.093, 21.362], [0.426, 6.952, 21.657], [0.438, 3.218, 21.667], [0.418, 10.622, 21.68], [3.096, 6.95, 22.357], [3.128, 3.238, 22.32], [-4.781, 5.075, 22.356], [-1.39, 1.365, 22.694], [-1.413, 8.786, 22.735], [-1.385, 5.093, 22.662]]}}, {"contact_face": "(010)", "contact_strains_percent": [7.0, 0.8], "area_angstrom2": 87.4, "formula": "As28Ga56P29Si60Zr38", "electron_barrier_eV": 0.92, "hole_barrier_eV": 0.88, "interface_energy_J_per_m2": 0.63, "rough_electron_barriers_at_the_semiconductors_upper_and_lower_faces_from_the_field_in_its_middle_eV": [1.1, 0.74], "k_mesh": [6, 2, 1], "largest_force_eV_per_angstrom": 0.065, "relaxation_settled": true, "thickest_mixed_layer_angstrom": 0.0, "contact_atoms": 98, "contact_atoms_over_3.6_angstrom_from_the_semiconductors": 74, "structure_from_the_learned_potential": {"lattice_angstrom": [[0.0, 5.561, 0.0], [-15.722, 0.0, 0.0], [-6.48, -1.738, 47.74]], "species": ["Zr", "Zr", "Zr", "Zr", "Zr", "Zr", "Si", "Si", "Si", "Si", "Si", "Si", "Si", "Si", "Si", "Si", "Si", "Si", "Zr", "Zr", "Zr", "Zr", "Zr", "Zr", "Ga", "Ga", "Ga", "Zr", "P", "P", "Zr", "Ga", "P", "P", "Ga", "As", "Ga", "As", "As", "Ga", "As", "Ga", "P", "P", "P", "Ga", "Ga", "Ga", "P", "Ga", "Ga", "Ga", "Ga", "Ga", "As", "As", "As", "As", "Ga", "P", "Ga", "P", "Ga", "P", "Ga", "P", "As", "Ga", "As", "Ga", "As", "Ga", "As", "Ga", "Ga", "P", "Ga", "P", "Ga", "P", "Ga", "P", "As", "Ga", "As", "Ga", "As", "Ga", "As", "Ga", "Ga", "P", "Ga", "P", "Ga", "P", "Ga", "P", "As", "Ga", "As", "Ga", "As", "Ga", "As", "Ga", "Ga", "P", "Ga", "P", "Ga", "P", "Ga", "P", "As", "As", "As", "As", "Ga", "Ga", "Ga", "Ga", "P", "Ga", "Ga", "Ga", "Ga", "P", "P", "P", "Ga", "As", "As", "Ga", "Ga", "As", "As", "Ga", "P", "Zr", "Zr", "Zr", "Zr", "Zr", "Zr", "Si", "Si", "Si", "Si", "Si", "Si", "Si", "Si", "Si", "Si", "Si", "Si", "Zr", "Zr", "Zr", "Zr", "Zr", "Zr", "Si", "Si", "Si", "Si", "Si", "Si", "Si", "Si", "Si", "Si", "Si", "Si", "Zr", "Zr", "Zr", "Zr", "Zr", "Zr", "Si", "Si", "Si", "Si", "Si", "Si", "Si", "Si", "Si", "Si", "Si", "Si", "Zr", "Zr", "Zr", "Zr", "Zr", "Zr", "Si", "Si", "Si", "Si", "Si", "Si", "Si", "Si", "Si", "Si", "Si", "Si"], "cartesian_positions_angstrom": [[-12.528, 2.167, -19.127], [-9.9, 4.887, -19.112], [-7.272, 2.125, -19.109], [-2.046, 2.174, -19.098], [-15.159, 4.966, -19.101], [-4.66, 4.938, -19.089], [-12.552, 4.902, -18.363], [-2.046, 4.972, -18.316], [-7.284, 4.886, -18.32], [-9.89, 2.108, -18.327], [-15.147, 2.223, -18.309], [-4.652, 2.165, -18.298], [-11.264, 0.705, -16.917], [-0.727, 0.774, -16.856], [-6.041, 0.8, -16.853], [-3.33, 3.657, -16.796], [-8.521, 3.427, -16.798], [-13.832, 3.615, -16.732], [-13.822, 0.861, -16.19], [-8.74, 0.622, -16.157], [-11.162, 3.43, -16.156], [-5.882, 3.646, -16.112], [-0.747, 3.51, -16.093], [-3.376, 0.953, -16.031], [-0.412, 5.609, -14.132], [-11.28, 5.331, -14.151], [-7.025, 5.645, -14.109], [-7.993, 2.929, -14.103], [-1.801, 1.925, -14.074], [-10.328, 1.896, -14.067], [-13.794, 3.932, -14.022], [-4.457, 5.054, -13.975], [-5.469, 1.936, -13.896], [-13.8, 1.091, -13.625], [-1.962, 2.753, -11.887], [-15.692, 4.148, -11.848], [-9.903, 2.731, -11.807], [-11.844, 4.178, -11.833], [-7.821, 4.258, -11.82], [-5.772, 2.796, -11.699], [-3.879, 4.276, -11.75], [-13.777, 2.532, -11.608], [-1.932, 1.411, -9.892], [-9.842, 1.364, -9.87], [-5.886, 1.391, -9.824], [-0.002, 5.556, -9.856], [-11.806, 5.558, -9.826], [-7.86, 5.644, -9.797], [-13.758, 1.31, -9.68], [-3.892, 5.671, -9.793], [-9.82, 2.71, -7.873], [-1.954, 2.719, -7.885], [-5.881, 2.743, -7.859], [-13.763, 2.755, -7.789], [-7.862, 4.158, -7.876], [-3.912, 4.17, -7.876], [-0.01, 4.168, -7.858], [-11.774, 4.149, -7.854], [-11.78, 0.044, -5.886], [-13.756, 1.374, -5.875], [-7.855, 0.043, -5.892], [-9.818, 1.384, -5.907], [-3.926, 0.038, -5.895], [-5.892, 1.39, -5.906], [-0.013, 0.048, -5.887], [-1.97, 1.392, -5.91], [-11.791, 4.171, -3.931], [-13.756, 2.732, -3.931], [-7.861, 4.171, -3.931], [-9.826, 2.732, -3.931], [-3.93, 4.171, -3.931], [-5.896, 2.732, -3.931], [0.0, 4.171, -3.931], [-1.965, 2.732, -3.931], [-11.791, 0.049, -1.965], [-13.756, 1.39, -1.965], [-7.861, 0.049, -1.965], [-9.826, 1.39, -1.965], [-3.93, 0.049, -1.965], [-5.896, 1.39, -1.965], [0.0, 0.049, -1.965], [-1.965, 1.39, -1.965], [-11.791, 4.171, 0.0], [-13.756, 2.732, 0.0], [-7.861, 4.171, 0.0], [-9.826, 2.732, 0.0], [-3.93, 4.171, 0.0], [-5.896, 2.732, 0.0], [0.0, 4.171, 0.0], [-1.965, 2.732, 0.0], [-11.791, 0.049, 1.965], [-13.756, 1.39, 1.965], [-7.861, 0.049, 1.965], [-9.826, 1.39, 1.965], [-3.93, 0.049, 1.965], [-5.896, 1.39, 1.965], [0.0, 0.049, 1.965], [-1.965, 1.39, 1.965], [-11.791, 4.171, 3.931], [-13.756, 2.732, 3.931], [-7.861, 4.171, 3.931], [-9.826, 2.732, 3.931], [-3.93, 4.171, 3.931], [-5.896, 2.732, 3.931], [0.0, 4.171, 3.931], [-1.965, 2.732, 3.931], [-11.802, 0.028, 5.917], [-13.762, 1.38, 5.897], [-7.882, 0.044, 5.894], [-9.839, 1.385, 5.894], [-3.916, 0.041, 5.897], [-5.899, 1.369, 5.852], [0.0, 0.028, 5.918], [-1.962, 1.387, 5.898], [-7.877, 4.184, 7.875], [-3.925, 4.184, 7.881], [-11.804, 4.143, 7.895], [-15.724, 4.147, 7.899], [-5.902, 2.779, 7.735], [-9.84, 2.723, 7.86], [-1.961, 2.723, 7.868], [-13.766, 2.697, 7.883], [-5.907, 1.454, 9.677], [-3.945, 5.654, 9.839], [-7.867, 5.646, 9.839], [-11.829, 5.563, 9.872], [-15.704, 5.564, 9.881], [-9.867, 1.371, 9.824], [-1.945, 1.377, 9.841], [-13.767, 1.355, 9.836], [-5.904, 3.024, 11.386], [-7.989, 4.296, 11.905], [-3.825, 4.317, 11.915], [-9.71, 2.509, 11.896], [-2.094, 2.536, 11.906], [-12.105, 4.285, 11.978], [-15.44, 4.256, 11.977], [-13.752, 2.35, 12.024], [-5.913, 1.051, 12.943], [-13.777, 5.752, 14.033], [-8.414, 0.458, 14.12], [-3.412, 0.495, 14.139], [-11.201, 3.095, 14.18], [-5.902, 3.38, 14.192], [-0.64, 3.128, 14.208], [-11.117, 0.356, 14.77], [-0.696, 0.38, 14.782], [-3.293, 3.25, 14.846], [-8.545, 3.216, 14.857], [-13.767, 3.041, 14.881], [-5.926, 0.533, 15.114], [-12.465, 4.565, 16.292], [-9.838, 1.761, 16.336], [-1.993, 4.618, 16.349], [-15.076, 1.712, 16.36], [-7.258, 4.6, 16.408], [-4.584, 1.91, 16.444], [-12.461, 1.763, 17.142], [-15.079, 4.55, 17.138], [-1.969, 1.814, 17.151], [-9.857, 4.569, 17.156], [-4.602, 4.643, 17.188], [-7.235, 1.826, 17.198], [-3.279, 0.449, 19.272], [-0.664, 3.187, 19.253], [-8.54, 0.385, 19.274], [-5.907, 3.219, 19.279], [-13.771, 0.379, 19.248], [-11.158, 3.16, 19.255], [-5.911, 0.439, 19.309], [-3.282, 3.21, 19.279], [-11.149, 0.414, 19.271], [-8.537, 3.232, 19.289], [-0.66, 0.398, 19.262], [-13.763, 3.178, 19.261], [-4.596, 1.824, 21.389], [-1.974, 4.586, 21.376], [-9.841, 1.803, 21.38], [-7.222, 4.597, 21.395], [-15.076, 1.79, 21.367], [-12.46, 4.57, 21.372], [-4.598, 4.599, 22.146], [-1.975, 1.802, 22.139], [-9.844, 4.586, 22.147], [-7.224, 1.816, 22.15], [-15.077, 4.571, 22.133], [-12.459, 1.792, 22.137], [-3.287, 0.419, 23.659], [-0.665, 3.184, 23.651], [-8.535, 0.425, 23.662], [-5.912, 3.208, 23.662], [-13.768, 0.401, 23.648], [-11.152, 3.191, 23.653], [-3.288, 3.2, 24.411], [-0.664, 0.4, 24.41], [-8.532, 3.206, 24.42], [-5.912, 0.429, 24.414], [-13.768, 3.182, 24.41], [-11.152, 0.414, 24.418], [-1.971, 4.566, 26.517], [-15.069, 1.774, 26.509], [-7.22, 4.608, 26.519], [-4.601, 1.815, 26.51], [-12.454, 4.558, 26.517], [-9.838, 1.805, 26.52], [-4.594, 4.595, 26.528], [-1.972, 1.806, 26.521], [-9.833, 4.599, 26.539], [-7.218, 1.825, 26.535], [-15.077, 4.566, 26.528], [-12.449, 1.817, 26.533]]}, "structure_relaxed_in_r2scan": {"lattice_angstrom": [[0.0, 5.561, 0.0], [-15.722, 0.0, 0.0], [-6.491, -1.741, 47.761]], "species": ["Zr", "Zr", "Zr", "Zr", "Zr", "Zr", "Si", "Si", "Si", "Si", "Si", "Si", "Si", "Si", "Si", "Si", "Si", "Si", "Zr", "Zr", "Zr", "Zr", "Zr", "Zr", "Ga", "Ga", "Ga", "Zr", "P", "P", "Zr", "Ga", "P", "P", "Ga", "As", "Ga", "As", "As", "Ga", "As", "Ga", "P", "P", "P", "Ga", "Ga", "Ga", "P", "Ga", "Ga", "Ga", "Ga", "Ga", "As", "As", "As", "As", "Ga", "P", "Ga", "P", "Ga", "P", "Ga", "P", "As", "Ga", "As", "Ga", "As", "Ga", "As", "Ga", "Ga", "P", "Ga", "P", "Ga", "P", "Ga", "P", "As", "Ga", "As", "Ga", "As", "Ga", "As", "Ga", "Ga", "P", "Ga", "P", "Ga", "P", "Ga", "P", "As", "Ga", "As", "Ga", "As", "Ga", "As", "Ga", "Ga", "P", "Ga", "P", "Ga", "P", "Ga", "P", "As", "As", "As", "As", "Ga", "Ga", "Ga", "Ga", "P", "Ga", "Ga", "Ga", "Ga", "P", "P", "P", "Ga", "As", "As", "Ga", "Ga", "As", "As", "Ga", "P", "Zr", "Zr", "Zr", "Zr", "Zr", "Zr", "Si", "Si", "Si", "Si", "Si", "Si", "Si", "Si", "Si", "Si", "Si", "Si", "Zr", "Zr", "Zr", "Zr", "Zr", "Zr", "Si", "Si", "Si", "Si", "Si", "Si", "Si", "Si", "Si", "Si", "Si", "Si", "Zr", "Zr", "Zr", "Zr", "Zr", "Zr", "Si", "Si", "Si", "Si", "Si", "Si", "Si", "Si", "Si", "Si", "Si", "Si", "Zr", "Zr", "Zr", "Zr", "Zr", "Zr", "Si", "Si", "Si", "Si", "Si", "Si", "Si", "Si", "Si", "Si", "Si", "Si"], "cartesian_positions_angstrom": [[-12.53, 2.191, -19.111], [-9.886, 4.888, -19.108], [-7.264, 2.142, -19.108], [-2.042, 2.182, -19.096], [-15.142, 4.959, -19.094], [-4.639, 4.925, -19.106], [-12.538, 4.91, -18.332], [-2.037, 4.972, -18.317], [-7.269, 4.863, -18.322], [-9.866, 2.13, -18.352], [-15.134, 2.236, -18.278], [-4.634, 2.165, -18.333], [-11.242, 0.735, -16.901], [-0.717, 0.784, -16.844], [-6.003, 0.77, -16.879], [-3.325, 3.626, -16.856], [-8.525, 3.452, -16.801], [-13.812, 3.624, -16.711], [-13.812, 0.871, -16.166], [-8.693, 0.65, -16.194], [-11.137, 3.457, -16.137], [-5.877, 3.583, -16.115], [-0.742, 3.524, -16.075], [-3.364, 0.966, -16.061], [-0.35, 5.611, -14.033], [-11.218, 5.282, -14.088], [-7.004, 5.666, -14.107], [-8.046, 2.967, -14.128], [-1.749, 1.903, -14.076], [-10.362, 1.897, -14.05], [-13.8, 3.936, -14.076], [-4.44, 5.054, -14.01], [-5.469, 1.964, -13.929], [-13.794, 1.088, -13.602], [-1.99, 2.722, -11.89], [-15.735, 4.152, -11.816], [-9.943, 2.714, -11.791], [-11.857, 4.177, -11.809], [-7.858, 4.256, -11.835], [-5.794, 2.788, -11.723], [-3.898, 4.274, -11.774], [-13.818, 2.539, -11.633], [-1.951, 1.413, -9.87], [-9.851, 1.365, -9.85], [-5.898, 1.39, -9.822], [-0.017, 5.569, -9.838], [-11.822, 5.574, -9.82], [-7.868, 5.639, -9.805], [-13.776, 1.331, -9.682], [-3.907, 5.664, -9.812], [-9.833, 2.715, -7.869], [-1.964, 2.72, -7.88], [-5.891, 2.739, -7.861], [-13.773, 2.754, -7.792], [-7.869, 4.16, -7.877], [-3.924, 4.174, -7.881], [-0.02, 4.172, -7.846], [-11.787, 4.155, -7.848], [-11.784, 0.047, -5.89], [-13.759, 1.378, -5.872], [-7.858, 0.043, -5.899], [-9.821, 1.386, -5.9], [-3.93, 0.038, -5.901], [-5.895, 1.389, -5.902], [-0.016, 0.051, -5.887], [-1.974, 1.393, -5.903], [-11.791, 4.171, -3.931], [-13.756, 2.732, -3.931], [-7.861, 4.171, -3.931], [-9.826, 2.732, -3.931], [-3.93, 4.171, -3.931], [-5.896, 2.732, -3.931], [0.0, 4.171, -3.931], [-1.965, 2.732, -3.931], [-11.791, 0.049, -1.965], [-13.756, 1.39, -1.965], [-7.861, 0.049, -1.965], [-9.826, 1.39, -1.965], [-3.93, 0.049, -1.965], [-5.896, 1.39, -1.965], [0.0, 0.049, -1.965], [-1.965, 1.39, -1.965], [-11.791, 4.171, 0.0], [-13.756, 2.732, 0.0], [-7.861, 4.171, 0.0], [-9.826, 2.732, 0.0], [-3.93, 4.171, 0.0], [-5.896, 2.732, 0.0], [0.0, 4.171, 0.0], [-1.965, 2.732, 0.0], [-11.791, 0.049, 1.965], [-13.756, 1.39, 1.965], [-7.861, 0.049, 1.965], [-9.826, 1.39, 1.965], [-3.93, 0.049, 1.965], [-5.896, 1.39, 1.965], [0.0, 0.049, 1.965], [-1.965, 1.39, 1.965], [-11.791, 4.171, 3.931], [-13.756, 2.732, 3.931], [-7.861, 4.171, 3.931], [-9.826, 2.732, 3.931], [-3.93, 4.171, 3.931], [-5.896, 2.732, 3.931], [0.0, 4.171, 3.931], [-1.965, 2.732, 3.931], [-11.8, 0.036, 5.914], [-13.76, 1.382, 5.885], [-7.886, 0.052, 5.899], [-9.841, 1.394, 5.891], [-3.919, 0.054, 5.894], [-5.903, 1.378, 5.854], [0.001, 0.039, 5.91], [-1.961, 1.392, 5.885], [-7.888, 4.195, 7.878], [-3.924, 4.194, 7.866], [-11.809, 4.147, 7.882], [-15.723, 4.148, 7.871], [-5.907, 2.793, 7.738], [-9.848, 2.723, 7.867], [-1.963, 2.728, 7.851], [-13.766, 2.696, 7.865], [-5.905, 1.48, 9.679], [-3.934, 5.681, 9.824], [-7.872, 5.674, 9.846], [-11.843, 5.552, 9.874], [-15.71, 5.556, 9.858], [-9.89, 1.378, 9.83], [-1.93, 1.394, 9.811], [-13.777, 1.346, 9.802], [-5.897, 3.042, 11.414], [-7.984, 4.306, 11.901], [-3.829, 4.34, 11.88], [-9.752, 2.574, 11.875], [-2.068, 2.588, 11.859], [-12.088, 4.243, 11.965], [-15.491, 4.255, 11.953], [-13.789, 2.33, 11.991], [-5.921, 1.086, 12.929], [-13.768, 5.779, 14.047], [-8.391, 0.458, 14.146], [-3.416, 0.501, 14.138], [-11.154, 3.146, 14.235], [-5.888, 3.311, 14.274], [-0.638, 3.119, 14.212], [-11.111, 0.381, 14.743], [-0.68, 0.379, 14.757], [-3.284, 3.218, 14.909], [-8.536, 3.212, 14.941], [-13.749, 3.079, 14.891], [-5.907, 0.484, 15.1], [-12.447, 4.6, 16.311], [-9.845, 1.739, 16.373], [-1.978, 4.626, 16.355], [-15.067, 1.73, 16.347], [-7.241, 4.572, 16.474], [-4.579, 1.859, 16.477], [-12.458, 1.772, 17.159], [-15.072, 4.57, 17.128], [-1.948, 1.795, 17.146], [-9.852, 4.57, 17.17], [-4.591, 4.613, 17.202], [-7.226, 1.795, 17.216], [-3.271, 0.437, 19.296], [-0.66, 3.201, 19.268], [-8.536, 0.368, 19.302], [-5.908, 3.198, 19.304], [-13.765, 0.399, 19.268], [-11.153, 3.172, 19.285], [-5.908, 0.426, 19.315], [-3.278, 3.196, 19.285], [-11.153, 0.404, 19.28], [-8.539, 3.226, 19.297], [-0.655, 0.388, 19.268], [-13.766, 3.175, 19.262], [-4.59, 1.807, 21.41], [-1.968, 4.585, 21.402], [-9.838, 1.795, 21.404], [-7.215, 4.581, 21.417], [-15.078, 1.799, 21.389], [-12.462, 4.571, 21.394], [-4.59, 4.588, 22.153], [-1.97, 1.801, 22.145], [-9.839, 4.581, 22.141], [-7.216, 1.804, 22.153], [-15.076, 4.576, 22.14], [-12.456, 1.796, 22.13], [-3.283, 0.417, 23.68], [-0.661, 3.19, 23.673], [-8.528, 0.414, 23.679], [-5.904, 3.198, 23.683], [-13.764, 0.411, 23.664], [-11.143, 3.189, 23.667], [-3.281, 3.203, 24.417], [-0.66, 0.405, 24.417], [-8.523, 3.202, 24.423], [-5.905, 0.422, 24.427], [-13.762, 3.187, 24.414], [-11.149, 0.412, 24.419], [-1.97, 4.579, 26.547], [-15.066, 1.795, 26.529], [-7.224, 4.61, 26.547], [-4.596, 1.83, 26.538], [-12.446, 4.55, 26.534], [-9.834, 1.795, 26.535], [-4.588, 4.584, 26.539], [-1.976, 1.791, 26.527], [-9.832, 4.602, 26.535], [-7.212, 1.823, 26.539], [-15.076, 4.554, 26.528], [-12.452, 1.814, 26.529]]}}], "notes_on_the_results": {"notes": ["in cells 1 and 3 the two interfaces together are rich in the semiconductor's anions, as the search could choose among a face's endings and add atoms; a real contact with fewer to draw on could have another barrier", "the search could add or remove atoms at the chemical potentials given, as if from a reservoir, and the interface energy includes what that gained; had the two crystals been their only source, with pure elements left over or the alloy's proportions shifted, the same cells would give 1.39 J/m², or less if those elements reacted in turn"]}, "run_times": ["structure search with the learned potential PET-MAD, 5 runs (172 to 211 atoms): 601 to 1,202 s each on 16 vCPUs (AMD EPYC, Intel Xeon).", "r²SCAN relaxation in our DFT code, 4 runs (172 to 211 atoms): 205 to 483 s each on 16 vCPUs (AMD EPYC).", "r²SCAN single point in our DFT code (204 atoms): 491 s on 60 vCPUs (Intel Xeon).", "r²SCAN single point in our DFT code (172 atoms): 183 s on 16 vCPUs (AMD EPYC).", "r²SCAN single point in our DFT code, 2 runs (173 to 211 atoms): 158 to 162 s each on 60 vCPUs (Intel Xeon)."]}